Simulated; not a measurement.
{"formula": "VS2F5", "space_group": "P1", "property": "lattice thermal conductivity", "of": {"temperature_K": 300}, "method": {"name": "harmonic phonons by finite displacements in r²SCAN+U+rVV10", "program": "Our DFT code for the forces and phonopy 4.13 for the interpolation, with our own scripts for the force constants and sums", "known_error": "In our tests of r²SCAN, 11 of 136 crystals with a measured structure had an imaginary mode, and in 7 crystals whose lowest mode was at 20i to 73i cm⁻¹, VASP's lay within 9 cm⁻¹ of it."}, "notes": ["The electrons are smeared by 0.15 eV, which weakens any anomaly that comes from the Fermi surface.", "The modes are counted in a larger cell than the crystal's primitive one, and each wave holds several of the crystal's own. So Γ, the zone's boundary and a wave that doubles the cell are here the larger cell's, and no frequency counts as the crystal's value at one of those.", "r²SCAN can invent an imaginary mode in a magnetic metal: in our test it gave a stable ferromagnet (hcp Co) a large one, in two programs.", "The k-points can move a metal's low modes far: in our tests a denser mesh raised one by half in one metal, and made a large imaginary one real in another.", "The spectrum is that of this magnetic state, and weak moments that the real metal lacks could hide an instability.", "Wavevectors q are in the reciprocal axes of the conventional cell.", "The remaining notes are on the crystal's structure and ground state.", "r²SCAN+U+rVV10 can choose the wrong magnetic order, or give one to a crystal that really has none.", "A U can give moments to a compound with one d electron that really has none, as it does the metal SrVO₃, and VO₂, whose ions really pair."], "caution": "Some of these results are doubtful; see the notes after them.", "values": {"conductivity_W_per_m_K": null}, "structure": {"cell": {"a": 3.857, "b": 5.952, "c": 6.186, "alpha": 71.76, "beta": 74.06, "gamma": 75.18}, "sites": [["V", "1a", 0, 0, 0], ["S", "1a", 0.5135, 0.4983, 0.5061], ["S", "1a", 0.7648, 0.6682, 0.5996], ["F", "1a", 0.1111, 0.6864, 0.0672], ["F", "1a", 0.1152, 0.0607, 0.6925], ["F", "1a", 0.5009, 0.9978, 0.0088], ["F", "1a", 0.8513, 0.9341, 0.3677], ["F", "1a", 0.8778, 0.2956, 0.0249]], "relaxed_in": "r²SCAN+U+rVV10 (U = 1 eV on V)", "starting_structure": "a calculated one from the Alexandria database"}, "ground_state": {"method": "r²SCAN+U+rVV10", "program": "our DFT code", "energy_above_hull_meV_per_atom": 137, "magnetic_order": "antiferromagnetic"}, "notes_on_the_results": {"notes": ["No conductivity was calculated, since the Boltzmann equation needs every phonon to be real.", "The imaginary modes weren't calculated again with more k-points, although too few can make one where the bands are steep.", "There are imaginary modes at 4 of the 8 wavevectors that were calculated. The lowest calculated mode is 156i cm⁻¹ at q = (1/2, 0, 1/2). It has 93% of its kinetic energy on S, and moves the atoms mostly along a. S moves furthest. So the crystal, as calculated, would distort at 0 K, unless zero-point motion prevents it. Heat can make such a structure stable, which harmonic phonons can't show.", "The remaining notes are on the crystal's structure and ground state.", "The crystal comes out as a metal with its U, which suits insulators: a U favours moments, and an order of charges or orbitals that would open a gap can be missed."]}, "run_times": {"this_property": ["Our DFT code, r²SCAN+U+rVV10 single point, 433 runs (spin-polarised): from 66 s (32 atoms, 80 k-points) to 6.0 min (64 atoms, 40 k-points) on 16 vCPUs, summing to 15 h.", "phonopy, phonon spectrum and thermal properties from given force constants (16 atoms): 3 s on 4 vCPUs (Intel Xeon).", "phonopy, phonon density of states from given force constants (16 atoms): 1 s on 4 vCPUs (Intel Xeon).", "Together these used 246 vCPU-hours."]}}